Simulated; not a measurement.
{"material": "amorphous SiO₂/largely crystalline HfO₂ with an oxide layer of 75% Ba and 25% Y", "family": "dipole layers between amorphous silica and largely crystalline hafnia", "design": {"dopant": "Ba", "codopant": "Y", "share": 25}, "added_cations_1e14_per_cm2": {"Ba": 5.44, "Y": 1.81}, "method": "Learned potentials made this structure. NEP89 quenched the two films, and PET-MAD relaxed them, and then, with every mass set to 25 u, melted the middle of the stack at 5000 K, held it at 3200 K for 4.5 ps, cooled it to 1400 K in 9 ps and then to 100 K, and relaxed it. r²SCAN at 500 eV (PAW, Γ point, dipole correction) then relaxed it for up to 12 steps, towards 0.12 eV/Å. Atoms tagged 0 stayed where the potentials put them, and those tagged 2 moved as one body. The undoped stacks' and crystalline oxides' values were calculated beforehand in the DFT code, with the same PAW files. A threshold shift is the vacuum step of a blank, which is the same stack with a layer of HfO₂, less this stack's.", "check_against_measurements": "This method missed its check: for six elements, differences between mean shifts were 0.32 V off, where 0.25 was allowed and predicting no change gives 0.44. That supports a large change's direction, and not its size. The other quantities are unchecked. No measured shift was compared for Ba. Measured with Y alone, in other stacks: −0.14 V for 0.1 nm of its oxide, and −0.22 V for 0.7 nm (Zheng et al., IEEE Transactions on Electron Devices, 2022).", "limits": "There is no silicon channel, gate metal or fixed charge, and the layer was put at the interface by hand. The potentials have no explicit long-range electrostatics. PET-MAD's energies favour large dipoles more than r²SCAN's do, so it probably exaggerates differences between layers. The slab's free faces can set its gap. The melt's height is fixed by an assumed volume for each oxide, which the added thickness mostly repeats.", "note": "This is one small glass. Its step scatters from glass to glass by 0.6 to 1.2 V, depending on the layer, so only the mean of many is a prediction. A state's shares are as the DFT code divides it among the atoms, and another division would give other shares.", "zero_of_the_shifts": "The blank only adds HfO₂ to HfO₂, which should shift nothing, yet its vacuum step lies 0.26 ± 0.05 V from that of the stack with no layer, for an unknown cause. So the zero of these shifts is unsure by about that much, and those from the blank were mostly more negative than the measured ones.", "threshold_shift_of_all_cells_V": {"mean": -1.22, "standard_error": 0.086, "cells": 128, "mean_from_the_stack_with_no_layer": -0.955}, "r2SCAN": {"vacuum_step_hafnia_less_silica_eV": -0.278, "slab_gap_eV": 4.249, "highest_filled_state_shares": {"Si": 0.0, "O": 0.95, "Hf": 0.05, "Ba": 0.0, "Y": 0.0}, "lowest_empty_state_shares": {"Si": 0.17, "O": 0.68, "Hf": 0.03, "Ba": 0.11, "Y": 0.01}, "threshold_shift_V": -2.124, "largest_force_left_eV_per_angstrom": 0.52, "dopants": {"Ba": {"effective_coordination_number": 5.5, "oxygen_bond_angstrom": 2.697, "share_of_its_oxygens_on_Si": 0.36, "share_of_its_oxygens_on_Hf": 0.64}, "Y": {"effective_coordination_number": 5.09, "oxygen_bond_angstrom": 2.218, "share_of_its_oxygens_on_Si": 0.4, "share_of_its_oxygens_on_Hf": 0.7}}, "Si_O_Si_bridges": 44, "oxygens_on_one_Si": 8, "O_O_bonds": 0}, "structure_from_the_learned_potentials": {"cell_angstrom": [10.5, 10.5, 29.0], "elements": "Si O O O O O Si Si Si O O Si O O O O Si O Si O O Si Si O O O Si O O Si O O Si Si O Si O Si O O Si Si Si O O O O O Si O O O O O O O O O Si O O O Si O Si O Si O O O Si O Hf Hf Hf O O O O O O O O O O O O Hf Hf Hf O O Hf Hf Hf O Hf Hf O Hf Hf O O O O O Hf O O O Hf Hf O Hf O O O Hf O Hf O O O O O O O O Hf O O O O O O Hf Hf Hf O Hf O O O O Ba O O Ba O O Ba O Y O O Y Ba Ba O Ba O", "tags": "11100010111010010101100000010100011110001100100101010010101101101001010122221122211221111112112221212121112211112111221221111222221221212221112211111111111111111", "positions_angstrom": [[7.578, 5.302, 10.783], [8.814, 5.152, 9.677], [4.541, 0.065, 9.838], [1.648, 9.165, 5.391], [3.771, 7.743, 5.013], [7.476, 1.032, 5.654], [1.251, 3.141, 13.458], [8.667, 5.42, 8.067], [4.929, 7.907, 13.484], [1.534, 3.494, 11.795], [3.721, 5.13, 11.067], [5.131, 8.196, 5.8], [0.787, 8.802, 11.288], [7.151, 5.95, 7.947], [3.136, 3.356, 6.956], [3.694, 7.523, 12.399], [9.757, 3.975, 6.044], [8.087, 4.829, 12.207], [4.71, 3.02, 6.928], [6.473, 4.106, 10.383], [1.894, 4.194, 9.237], [0.182, 9.459, 6.007], [2.316, 7.725, 5.709], [6.136, 0.165, 7.676], [9.752, 8.157, 5.669], [8.655, 4.036, 7.233], [6.038, 0.501, 6.116], [2.317, 0.631, 11.056], [9.465, 2.635, 5.239], [2.157, 4.603, 10.795], [4.958, 1.707, 5.99], [1.26, 6.576, 5.29], [10.224, 6.617, 5.854], [3.941, 0.853, 11.147], [4.332, 8.95, 14.599], [5.67, 2.778, 9.948], [5.512, 6.592, 14.167], [5.891, 5.716, 6.958], [1.317, 1.88, 8.258], [0.708, 3.971, 6.762], [6.076, 0.064, 9.298], [3.181, 6.741, 11.111], [0.189, 0.71, 8.416], [9.818, 6.382, 7.426], [8.622, 8.601, 11.776], [0.458, 9.828, 7.583], [9.933, 0.17, 5.291], [6.865, 9.323, 9.973], [9.016, 1.282, 6.007], [1.705, 4.383, 14.386], [6.062, 6.858, 5.784], [10.446, 0.499, 9.975], [9.345, 1.273, 7.628], [4.539, 5.926, 7.85], [4.512, 0.486, 12.554], [2.402, 7.455, 7.319], [10.319, 8.204, 13.8], [9.585, 5.311, 5.116], [0.904, 10.415, 11.188], [4.402, 2.45, 10.919], [4.741, 8.423, 7.371], [6.71, 1.478, 9.976], [10.06, 8.942, 12.455], [5.104, 2.772, 8.472], [7.1, 8.337, 11.27], [5.697, 9.625, 5.293], [1.774, 3.389, 7.827], [1.615, 6.147, 11.09], [5.662, 4.224, 6.358], [3.566, 7.512, 9.721], [3.788, 7.325, 8.126], [6.949, 6.79, 10.738], [4.433, 4.538, 23.547], [7.933, 9.791, 23.566], [6.182, 1.874, 22.451], [7.933, 0.759, 22.173], [1.074, 7.432, 18.239], [5.713, 0.565, 16.112], [6.184, 8.496, 23.935], [4.434, 3.285, 21.962], [7.936, 8.54, 21.98], [0.92, 10.254, 18.589], [2.841, 9.904, 20.102], [6.18, 5.686, 23.98], [6.179, 0.44, 23.987], [7.597, 1.649, 17.954], [6.636, 9.619, 19.41], [2.83, 6.238, 18.635], [4.702, 8.905, 19.864], [5.834, 2.458, 16.839], [6.051, 7.355, 20.389], [4.433, 0.758, 22.165], [9.943, 5.975, 18.419], [0.713, 3.112, 19.662], [4.432, 9.792, 23.562], [0.932, 0.759, 22.166], [0.932, 4.54, 23.553], [7.843, 2.781, 19.613], [4.435, 8.538, 21.979], [4.661, 9.302, 16.698], [7.931, 4.538, 23.551], [8.966, 9.04, 18.332], [2.682, 0.442, 23.983], [8.921, 0.167, 16.015], [4.539, 10.41, 18.41], [2.63, 2.214, 20.179], [2.684, 7.128, 22.46], [9.679, 3.246, 23.926], [9.642, 1.944, 20.32], [3.981, 2.514, 17.924], [4.545, 3.242, 19.772], [1.111, 8.714, 19.854], [9.686, 8.499, 23.936], [7.902, 8.095, 19.82], [1.23, 4.981, 19.156], [6.511, 8.598, 16.686], [7.933, 6.014, 22.167], [9.682, 1.877, 22.455], [4.184, 7.853, 18.118], [9.684, 7.129, 22.461], [2.684, 5.687, 23.98], [2.694, 7.413, 20.356], [9.861, 7.437, 20.343], [9.359, 4.023, 18.925], [1.239, 2.427, 17.836], [2.684, 3.247, 23.918], [0.928, 3.286, 21.969], [9.684, 0.442, 23.987], [2.683, 1.875, 22.449], [7.932, 3.286, 21.966], [6.246, 3.739, 18.558], [9.682, 5.687, 23.981], [0.934, 6.011, 22.166], [4.063, 5.077, 19.626], [0.933, 8.537, 21.979], [7.644, 10.127, 17.376], [0.933, 9.793, 23.562], [6.183, 7.129, 22.459], [6.181, 3.244, 23.92], [2.659, 0.74, 18.493], [6.125, 2.048, 20.414], [9.916, 5.604, 16.536], [4.434, 6.011, 22.162], [2.683, 8.499, 23.933], [9.837, 5.741, 14.068], [2.854, 10.479, 16.458], [6.07, 8.583, 12.472], [5.477, 4.25, 13.496], [10.338, 0.132, 12.444], [8.031, 6.478, 18.651], [9.385, 2.642, 16.163], [6.932, 3.625, 15.705], [2.598, 3.619, 16.337], [4.362, 2.8, 15.316], [3.362, 5.453, 16.888], [3.81, 0.792, 14.553], [6.171, 6.007, 17.016], [9.102, 2.473, 11.384], [1.998, 1.82, 13.962], [0.399, 9.19, 16.254], [10.136, 3.042, 13.523]]}, "structure_after_r2SCAN": {"cell_angstrom": [10.5, 10.5, 29.0], "elements": "Si O O O O O Si Si Si O O Si O O O O Si O Si O O Si Si O O O Si O O Si O O Si Si O Si O Si O O Si Si Si O O O O O Si O O O O O O O O O Si O O O Si O Si O Si O O O Si O Hf Hf Hf O O O O O O O O O O O O Hf Hf Hf O O Hf Hf Hf O Hf Hf O Hf Hf O O O O O Hf O O O Hf Hf O Hf O O O Hf O Hf O O O O O O O O Hf O O O O O O Hf Hf Hf O Hf O O O O Ba O O Ba O O Ba O Y O O Y Ba Ba O Ba O", "tags": "11100010111010010101100000010100011110001100100101010010101101101001010122221122211221111112112221212121112211112111221221111222221221212221112211111111111111111", "positions_angstrom": [[7.687, 5.102, 10.784], [8.878, 5.146, 9.653], [4.553, -0.003, 9.778], [1.648, 9.165, 5.391], [3.771, 7.743, 5.013], [7.476, 1.032, 5.654], [1.286, 2.855, 13.34], [8.667, 5.42, 8.067], [5.039, 7.888, 13.344], [1.617, 3.444, 11.784], [3.72, 5.11, 10.999], [5.131, 8.196, 5.8], [0.892, 8.777, 11.119], [7.151, 5.95, 7.947], [3.136, 3.356, 6.956], [3.761, 7.476, 12.341], [9.757, 3.975, 6.044], [8.053, 4.542, 12.218], [4.71, 3.02, 6.928], [6.471, 4.08, 10.288], [1.904, 4.222, 9.206], [0.182, 9.459, 6.007], [2.316, 7.725, 5.709], [6.136, 0.165, 7.676], [9.752, 8.157, 5.669], [8.655, 4.036, 7.233], [6.038, 0.501, 6.116], [2.39, 0.592, 11.049], [9.465, 2.635, 5.239], [2.151, 4.554, 10.774], [4.958, 1.707, 5.99], [1.26, 6.576, 5.29], [10.224, 6.617, 5.854], [4.008, 0.823, 11.084], [4.437, 8.963, 14.408], [5.731, 2.72, 9.915], [5.624, 6.601, 14.07], [5.891, 5.716, 6.958], [1.317, 1.88, 8.258], [0.708, 3.971, 6.762], [6.102, -0.008, 9.284], [3.183, 6.708, 11.076], [0.189, 0.71, 8.416], [9.818, 6.382, 7.426], [8.709, 8.581, 11.643], [0.458, 9.828, 7.583], [9.933, 0.17, 5.291], [6.881, 9.188, 9.865], [9.016, 1.282, 6.007], [1.72, 4.032, 14.372], [6.062, 6.858, 5.784], [10.466, 0.491, 9.972], [9.345, 1.273, 7.628], [4.539, 5.926, 7.85], [4.778, 0.495, 12.422], [2.402, 7.455, 7.319], [10.466, 7.976, 13.598], [9.585, 5.311, 5.116], [0.949, 10.419, 11.132], [4.426, 2.429, 10.86], [4.741, 8.423, 7.371], [6.719, 1.39, 9.982], [10.196, 8.782, 12.292], [5.104, 2.772, 8.472], [7.192, 8.215, 11.163], [5.697, 9.625, 5.293], [1.774, 3.389, 7.827], [1.624, 6.105, 11.12], [5.662, 4.224, 6.358], [3.542, 7.505, 9.708], [3.788, 7.325, 8.126], [7.075, 6.634, 10.808], [4.788, 4.518, 23.226], [8.288, 9.77, 23.244], [6.537, 1.854, 22.13], [8.288, 0.738, 21.852], [1.415, 7.396, 17.893], [6.002, 0.55, 15.773], [6.539, 8.476, 23.614], [4.788, 3.265, 21.641], [8.291, 8.52, 21.659], [1.225, 10.187, 18.315], [3.184, 9.869, 19.819], [6.535, 5.665, 23.659], [6.534, 0.419, 23.666], [7.938, 1.612, 17.671], [6.993, 9.616, 19.055], [3.199, 6.239, 18.298], [5.071, 8.91, 19.574], [6.134, 2.426, 16.52], [6.417, 7.357, 20.054], [4.788, 0.738, 21.844], [10.28, 5.969, 18.079], [1.074, 3.124, 19.426], [4.787, 9.772, 23.241], [1.287, 0.739, 21.845], [1.287, 4.519, 23.232], [8.183, 2.761, 19.332], [4.79, 8.517, 21.658], [4.948, 9.282, 16.437], [8.286, 4.518, 23.23], [9.27, 8.982, 17.866], [3.037, 0.422, 23.662], [9.136, 0.242, 15.561], [4.879, 10.415, 18.117], [2.987, 2.207, 19.903], [3.039, 7.108, 22.139], [10.034, 3.226, 23.605], [9.994, 1.928, 19.988], [4.296, 2.483, 17.658], [4.892, 3.237, 19.472], [1.466, 8.656, 19.553], [10.04, 8.478, 23.615], [8.251, 8.089, 19.474], [1.643, 4.884, 18.602], [6.795, 8.591, 16.328], [8.288, 5.993, 21.846], [10.037, 1.856, 22.134], [4.543, 7.842, 17.844], [10.039, 7.109, 22.14], [3.039, 5.666, 23.659], [3.035, 7.362, 20.029], [10.21, 7.436, 19.991], [9.726, 4.051, 18.704], [1.547, 2.316, 17.636], [3.039, 3.226, 23.597], [1.283, 3.266, 21.648], [10.038, 0.421, 23.666], [3.038, 1.855, 22.128], [8.287, 3.266, 21.644], [6.604, 3.714, 18.206], [10.037, 5.666, 23.66], [1.289, 5.991, 21.845], [4.416, 5.064, 19.281], [1.288, 8.516, 21.658], [7.947, 10.116, 17.013], [1.287, 9.773, 23.24], [6.538, 7.108, 22.138], [6.536, 3.224, 23.599], [2.96, 0.702, 18.25], [6.475, 2.04, 20.091], [10.142, 5.494, 16.232], [4.789, 5.991, 21.841], [3.038, 8.478, 23.612], [10.026, 5.504, 13.672], [3.112, 10.448, 16.253], [6.173, 8.571, 12.356], [5.425, 4.34, 13.216], [10.436, -0.039, 12.456], [8.374, 6.464, 18.33], [9.802, 2.779, 16.19], [7.262, 3.393, 15.25], [2.864, 3.666, 16.256], [4.56, 2.806, 15.087], [3.773, 5.509, 16.532], [3.98, 0.794, 14.381], [6.532, 5.993, 16.703], [8.137, 1.326, 13.198], [2.112, 1.524, 13.654], [0.701, 9.16, 15.934], [10.181, 2.698, 13.491]]}, "run_times": ["melt and quench of 2 cells with the learned potential PET-MAD, 64 runs (161 atoms): 1,936 to 6,638 s each on 4 vCPUs (AMD EPYC, Intel Xeon).", "r²SCAN relaxation, 128 runs (161 atoms): 107 to 960 s each on 16 vCPUs (AMD EPYC, Intel Xeon).", "HSE06 single point, 4 runs (161 atoms): 423 to 945 s each on 16 vCPUs (AMD EPYC, Intel Xeon)."]}